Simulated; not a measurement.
{"material": "Mo₀.₇₅W₀.₂₅Se₂ on ZrS₂", "family": "stacked monolayers of transition-metal dichalcogenides", "design": {"first": "ZrS2", "second": "Mo0.75W0.25Se2"}, "what": "The band offsets of one monolayer on another. The barrier for an electron is the second sheet's conduction edge less the first's, and for a hole the first's valence edge less the second's. Where a sheet's two faces are of different elements, the one named last faces the other sheet. A polar sheet's free structure may be given either way up. No sheet's stability was tested. Structures are Cartesian, in Å.", "method": "Each free sheet is relaxed in r²SCAN+rVV10 within its structure type, after a rough relaxation in PBEsol. Its band edges against the vacuum are HSE06's, with r²SCAN's shift by spin–orbit coupling. A slightly strained common cell, relaxed in r²SCAN+rVV10, adds the dipole that joining makes. It stands for a twisted or incommensurate stack, on which the spacing and binding depend. The sheets' mixing of states and screening of each other are left out, as are excitons, and an alloy is one ordered cell. All is in VASP, without spin polarisation.", "check_against_measurements": {"summary": "Five measured barriers for electrons, all between dichalcogenides of Mo, W or Pt, were missed by 0.07 eV on average, and the difference between two that share a sheet by 0.13 eV, against 0.29 for predicting no change. Three are differences of excitons' energies that neglect their binding, so are probably too small (Baranowski 2017, Catanzaro 2023, Zhao 2024), one is converted from a valence offset (Li 2021, with Goryca 2019's gaps), and the only one from tunnelling spectra was missed by 0.26 eV (Zhang 2025). No polar sheet, no sheet of Zr, Hf or Pd, and no gap or binding energy was checked.", "properties": {"barrier for electrons": {"bar": "missed, with only five measured junctions and four independent changes, where it asks for six of each (their error in a change was 0.13 eV, against 0.29 for predicting none)", "least_change_taken_as_resolved": "0.3 eV"}}, "failed": {"barrier for holes": "an error in a change of 1.12 eV, against a bar of 0.35 and 1.07 for predicting no change, mostly through three doubtful measurements among nine"}}, "first": {"name": "ZrS2", "formula": "ZrS2", "structure_type": "octahedra, like CdI₂", "edges_against_the_facing_vacuum_eV": {"r2SCAN": {"valence": -6.782, "conduction": -5.244}, "HSE06": {"valence": -7.099, "conduction": -5.074}, "HSE06_with_spin_orbit_shift": {"valence": -7.056, "conduction": -5.076}}, "edges_in_this_cell's_zone": ["Γ", "M"], "gap_eV": 1.981, "least_direct_gap_eV": 2.562, "vacuum_rise_from_far_to_facing_side_eV": -0.0, "before_relaxing": {"symbols": ["S", "Zr", "S"], "cell": [[3.6751, 0.0, 0.0], [-1.83755, 3.18273, 0.0], [0.0, 0.0, 16.900193]], "positions": [[-0.0, 2.12182, 7.0], [0.0, 0.0, 8.450097], [1.83755, 1.06091, 9.900193]]}, "relaxed": {"symbols": ["S", "Zr", "S"], "cell": [[3.678316, 0.0, 0.0], [-1.839158, 3.185515, 0.0], [0.0, 0.0, 16.88292]], "positions": [[-0.0, 2.123677, 7.0], [-0.0, 0.0, 8.44146], [1.839158, 1.061838, 9.88292]]}}, "second": {"name": "Mo0.75W0.25Se2", "formula": "Mo3WSe8", "structure_type": "trigonal prisms, with the metals ordered in a 2×2 cell", "edges_against_the_facing_vacuum_eV": {"r2SCAN": {"valence": -5.492, "conduction": -3.923}, "HSE06": {"valence": -5.688, "conduction": -3.773}, "HSE06_with_spin_orbit_shift": {"valence": -5.556, "conduction": -3.78}}, "edges_in_this_cell's_zone": ["K", "K"], "gap_eV": 1.776, "least_direct_gap_eV": 1.776, "vacuum_rise_from_far_to_facing_side_eV": -0.0, "before_relaxing": {"symbols": ["Se", "Mo", "Se", "Se", "Mo", "Se", "Se", "Mo", "Se", "Se", "W", "Se"], "cell": [[6.7072, 0.0, 0.0], [-3.3536, 5.808606, 0.0], [0.0, 0.0, 17.349461]], "positions": [[-0.0, 1.936202, 7.0], [0.0, 0.0, 8.674731], [-0.0, 1.936202, 10.349461], [-1.6768, 4.840505, 7.0], [-1.6768, 2.904303, 8.674731], [-1.6768, 4.840505, 10.349461], [3.3536, 1.936202, 7.0], [3.3536, 0.0, 8.674731], [3.3536, 1.936202, 10.349461], [1.6768, 4.840505, 7.0], [1.6768, 2.904303, 8.674731], [1.6768, 4.840505, 10.349461]]}, "relaxed": {"symbols": ["Se", "Mo", "Se", "Se", "Mo", "Se", "Se", "Mo", "Se", "Se", "W", "Se"], "cell": [[6.615529, 0.0, 0.0], [-3.307764, 5.729216, 0.0], [0.0, 0.0, 17.323961]], "positions": [[0.001049, 1.910344, 7.00189], [-3.303195, 5.726578, 8.661981], [0.001049, 1.910344, 10.322072], [-1.653882, 4.774347, 7.0], [-1.653882, 2.869885, 8.661981], [-1.653882, 4.774347, 10.323961], [3.306716, 1.910344, 7.00189], [-0.00457, 5.726578, 8.661981], [3.306716, 1.910344, 10.322072], [1.653882, 4.773136, 7.00189], [1.653882, 2.864608, 8.661981], [1.653882, 4.773136, 10.322072]]}}, "alignment": "type II, with electrons in ZrS₂ and holes in Mo₀.₇₅W₀.₂₅Se₂, 0.58 eV apart", "barriers_from_first_into_second_eV": {"electron": 1.193, "hole": -1.397}, "stack": {"principal_strains": [[-0.0012, -0.0012], [0.0012, 0.0012]], "spacing_A": 3.415, "rigid_binding_meV_per_A2": 15.63, "rise_of_second_sheet_by_the_dipole_eV": -0.103, "before_relaxing": {"symbols": ["S", "Zr", "S", "S", "Zr", "S", "S", "Zr", "S", "S", "Zr", "S", "S", "Zr", "S", "S", "Zr", "S", "S", "Zr", "S", "S", "Zr", "S", "S", "Zr", "S", "S", "Zr", "S", "S", "Zr", "S", "S", "Zr", "S", "S", "Zr", "S", "Se", "Mo", "Se", "Se", "Mo", "Se", "Se", "Mo", "Se", "Se", "W", "Se", "Se", "Mo", "Se", "Se", "Mo", "Se", "Se", "Mo", "Se", "Se", "W", "Se", "Se", "Mo", "Se", "Se", "Mo", "Se", "Se", "Mo", "Se", "Se", "W", "Se", "Se", "Mo", "Se", "Se", "Mo", "Se", "Se", "Mo", "Se", "Se", "W", "Se"], "cell": [[13.246716, 0.0, 0.0], [-6.623358, 11.471993, 0.0], [0.0, 0.0, 23.545881]], "positions": [[-1.528467, 9.118764, 7.0], [-3.056934, 10.589532, 8.44146], [-3.566424, 8.530457, 9.88292], [2.037957, 8.236303, 7.0], [0.509489, 9.707071, 8.44146], [-0.0, 7.647996, 9.88292], [5.60438, 7.353842, 7.0], [4.075913, 8.82461, 8.44146], [3.566423, 6.765535, 9.88292], [9.170804, 6.471381, 7.0], [7.642336, 7.942149, 8.44146], [7.132847, 5.883074, 9.88292], [-0.509489, 5.58892, 7.0], [-2.037956, 7.059688, 8.44146], [-2.547446, 5.000613, 9.88292], [3.056935, 4.706459, 7.0], [1.528467, 6.177227, 8.44146], [1.018978, 4.118152, 9.88292], [6.623358, 3.823998, 7.0], [5.094891, 5.294766, 8.44146], [4.585402, 3.235691, 9.88292], [10.189782, 2.941537, 7.0], [8.661314, 4.412305, 8.44146], [8.151825, 2.35323, 9.88292], [0.509489, 2.059075, 7.0], [-1.018978, 3.529844, 8.44146], [11.718249, 1.470769, 9.88292], [4.075913, 1.176614, 7.0], [2.547445, 2.647383, 8.44146], [2.037956, 0.588308, 9.88292], [7.642337, 0.294153, 7.0], [6.113869, 1.764922, 8.44146], [-1.018978, 11.17784, 9.88292], [4.585402, 10.883686, 7.0], [9.680293, 0.882461, 8.44146], [2.547445, 10.295379, 9.88292], [-5.094891, 10.001225, 7.0], [0.0, 0.0, 8.44146], [6.113869, 9.412918, 9.88292], [-1.34584, 4.948785, 16.543991], [3.617105, 5.903356, 14.8839], [-1.34584, 4.948785, 13.223809], [1.96584, 4.949997, 16.545881], [0.314575, 5.903355, 14.8839], [1.96584, 4.949997, 13.22192], [10.246087, 2.082605, 16.543991], [1.96584, 3.043282, 14.8839], [10.246087, 2.082605, 13.223809], [0.308951, 2.082606, 16.543991], [-1.345839, 3.037999, 14.8839], [0.308951, 2.082606, 13.223809], [5.277518, 4.948785, 16.543991], [10.240463, 5.903356, 14.8839], [5.277518, 4.948785, 13.223809], [8.589198, 4.949997, 16.545881], [6.937934, 5.903355, 14.8839], [8.589198, 4.949997, 13.22192], [3.622729, 2.082605, 16.543991], [8.589198, 3.043282, 14.8839], [3.622729, 2.082605, 13.223809], [6.932309, 2.082606, 16.543991], [5.277519, 3.037999, 14.8839], [6.932309, 2.082606, 13.223809], [-4.657519, 10.684781, 16.543991], [0.305426, 11.639352, 14.8839], [-4.657519, 10.684781, 13.223809], [-1.345839, 10.685994, 16.545881], [-2.997104, 11.639352, 14.8839], [-1.345839, 10.685994, 13.22192], [6.934408, 7.818602, 16.543991], [-1.345839, 8.779278, 14.8839], [6.934408, 7.818602, 13.223809], [-3.002728, 7.818602, 16.543991], [-4.657518, 8.773995, 14.8839], [-3.002728, 7.818602, 13.223809], [1.965839, 10.684781, 16.543991], [6.928784, 11.639352, 14.8839], [1.965839, 10.684781, 13.223809], [5.277519, 10.685994, 16.545881], [3.626255, 11.639352, 14.8839], [5.277519, 10.685994, 13.22192], [0.31105, 7.818602, 16.543991], [5.277519, 8.779278, 14.8839], [0.31105, 7.818602, 13.223809], [3.62063, 7.818602, 16.543991], [1.96584, 8.773995, 14.8839], [3.62063, 7.818602, 13.223809]]}, "relaxed": {"symbols": ["S", "Zr", "S", "S", "Zr", "S", "S", "Zr", "S", "S", "Zr", "S", "S", "Zr", "S", "S", "Zr", "S", "S", "Zr", "S", "S", "Zr", "S", "S", "Zr", "S", "S", "Zr", "S", "S", "Zr", "S", "S", "Zr", "S", "S", "Zr", "S", "Se", "Mo", "Se", "Se", "Mo", "Se", "Se", "Mo", "Se", "Se", "W", "Se", "Se", "Mo", "Se", "Se", "Mo", "Se", "Se", "Mo", "Se", "Se", "W", "Se", "Se", "Mo", "Se", "Se", "Mo", "Se", "Se", "Mo", "Se", "Se", "W", "Se", "Se", "Mo", "Se", "Se", "Mo", "Se", "Se", "Mo", "Se", "Se", "W", "Se"], "cell": [[13.246716, 0.0, 0.0], [-6.623358, 11.471993, 0.0], [0.0, 0.0, 23.622816]], "positions": [[-1.529319, 9.118232, 7.000943], [-3.056421, 10.588938, 8.443513], [-3.567091, 8.53393, 9.885731], [2.037647, 8.236833, 7.000943], [0.50981, 9.707668, 8.443209], [-0.002142, 7.647031, 9.879639], [5.605572, 7.353372, 7.000014], [4.075744, 8.824986, 8.4435], [3.565459, 6.761879, 9.885763], [9.170762, 6.471818, 7.001255], [7.643059, 7.941209, 8.443996], [7.131494, 5.882986, 9.889893], [-0.508937, 5.588351, 7.00081], [-2.037812, 7.059316, 8.443592], [-2.549818, 5.001618, 9.88701], [3.056172, 4.70615, 7.001216], [1.528837, 6.177146, 8.44379], [1.015951, 4.117577, 9.888756], [6.623459, 3.824099, 7.000893], [5.094662, 5.29624, 8.44412], [4.587115, 3.235512, 9.889151], [10.189095, 2.940642, 7.0], [8.662134, 4.411458, 8.444065], [8.154763, 2.354664, 9.887568], [0.50971, 2.059355, 7.00038], [-1.018932, 3.530412, 8.444099], [11.719205, 1.470489, 9.889508], [4.075495, 1.178419, 7.000084], [2.547604, 2.64812, 8.444096], [2.038208, 0.590186, 9.888432], [7.643102, 0.29402, 7.001404], [6.112019, 1.764314, 8.443603], [-1.016838, 11.180282, 9.881515], [4.585578, 10.884007, 7.000418], [9.679155, 0.882807, 8.443711], [2.549673, 10.29212, 9.88372], [-5.095082, 10.00134, 7.000432], [0.0001, 0.000158, 8.445326], [6.113725, 9.412453, 9.88866], [-1.34525, 4.948006, 16.620098], [3.617519, 5.903883, 14.961125], [-1.34289, 4.948717, 13.302483], [1.965941, 4.950125, 16.622186], [0.315645, 5.90305, 14.962406], [1.967971, 4.951837, 13.299526], [10.245944, 2.082785, 16.619851], [1.965866, 3.043639, 14.95985], [10.244846, 2.084091, 13.299637], [0.308939, 2.082761, 16.619355], [-1.345467, 3.03765, 14.959899], [0.309923, 2.082647, 13.297906], [5.277987, 4.94821, 16.619783], [-3.006234, 5.902013, 14.961379], [5.277702, 4.949677, 13.299286], [8.589175, 4.950136, 16.622015], [6.938256, 5.903146, 14.960164], [8.589011, 4.948773, 13.29687], [3.622465, 2.082711, 16.61994], [8.588603, 3.043585, 14.960426], [3.622397, 2.081617, 13.300242], [6.932217, 2.082882, 16.619906], [5.276743, 3.038288, 14.960546], [6.929232, 2.081973, 13.301812], [-4.657123, 10.684108, 16.619918], [6.927299, 0.167617, 14.963064], [-4.657863, 10.681529, 13.301012], [-1.345982, 10.686168, 16.622816], [3.625469, 0.166969, 14.961551], [-1.348169, 10.683226, 13.305959], [6.934226, 7.818712, 16.61992], [-1.345949, 8.778842, 14.963857], [6.9355, 7.818154, 13.299258], [-3.002754, 7.818657, 16.620188], [-4.657285, 8.772884, 14.961122], [-3.000377, 7.814946, 13.305115], [1.966354, 10.684306, 16.620639], [0.304988, 0.167205, 14.959653], [1.962764, 10.686734, 13.307446], [5.27754, 10.686285, 16.621949], [10.249509, 0.168075, 14.961051], [5.275499, 10.687118, 13.297421], [0.310936, 7.818679, 16.620993], [5.278082, 8.78025, 14.960594], [0.313347, 7.819613, 13.309976], [3.620759, 7.818845, 16.620104], [1.966619, 8.774691, 14.963696], [3.621421, 7.821777, 13.303466]]}}, "run_times": ["r²SCAN+rVV10 relaxation of a free sheet in VASP, on 9×9 k-points (3 atoms): 298 s on 16 vCPUs (Intel Xeon).", "r²SCAN and HSE06 bands of a free sheet in VASP, on 12×12 k-points (3 atoms): 104 s on 16 vCPUs (Intel Xeon).", "r²SCAN bands of a free sheet with spin–orbit coupling in VASP, on 24×24 k-points (3 atoms): 201 s on 16 vCPUs (AMD EPYC).", "r²SCAN+rVV10 relaxation of a free sheet in VASP, on 5×5 k-points (12 atoms): 1,054 s on 16 vCPUs (AMD EPYC).", "r²SCAN and HSE06 bands of a free sheet in VASP, on 6×6 k-points (12 atoms): 244 s on 60 vCPUs (AMD EPYC).", "r²SCAN bands of a free sheet with spin–orbit coupling in VASP, on 6×6 k-points (12 atoms): 216 s on 60 vCPUs (AMD EPYC).", "r²SCAN+rVV10 search for the stack's spacing in VASP, on 2×2 k-points (87 atoms): 2,726 s on 60 vCPUs (Intel Xeon).", "r²SCAN+rVV10 relaxation of the stack in VASP, on 2×2 k-points (87 atoms): 1,980 s on 60 vCPUs (Intel Xeon).", "r²SCAN+rVV10 energy and dipole of the stack in VASP, on 2×2 k-points (87 atoms): 1,042 s on 60 vCPUs (Intel Xeon).", "r²SCAN+rVV10 energy and dipole of the stack's lower sheet in VASP, on 2×2 k-points (39 atoms): 313 s on 60 vCPUs (AMD EPYC).", "r²SCAN+rVV10 energy and dipole of the stack's upper sheet in VASP, on 2×2 k-points (48 atoms): 442 s on 60 vCPUs (Intel Xeon)."]}